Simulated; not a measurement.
{"formula": "Mn2NbSi", "space_group": "Fm-3m", "property": "optical response and colour of a metal", "method": {"name": "r²SCAN", "program": "dft", "known_error": "In our tests on 21 metals, its reflectance near 633 nm missed the measured one by 4 percentage points in the median, but by 19 to 28 in copper, TiN and AuAl₂, and in an earlier test by 38 in VN."}, "notes": ["The spectrum is that of independent particles, without local fields or spin–orbit coupling. The free electrons' damping isn't calculated, but taken as 0.1 eV. The transitions between bands are smeared by 0.1 eV, and their lifetimes, which would smooth peaks and dips, are left out.", "A reflectance is a flat surface's at normal incidence, and the colour is that of its mirror reflection in daylight. They and ε are means over polarisations. The film is free-standing and has that mean ε, and the sunlight is AM1.5G. The sphere is far smaller than the wavelength, and a value for a range is a mean over photon energy. The dip is the lowest clear local minimum from 390 to 750 nm, and its place is only rough.", "These are the figures of the magnetic order that is given, and can change much with that order. The plasma energy and colour can be far off if the moments are false.", "The lowest plasmon is taken as the first energy at which ε₁ rises through zero with an ε₂ under 2, or under 5 if that zero is sharp. The strongest peak of energy loss can lie far higher. Over 8 eV ε₁ often grazes zero, so the plasmon can be many eV wide, and another zero could have counted. Its energy hasn't been tested against measurement.", "The remaining notes are on the crystal's structure and ground state.", "r²SCAN can give a metal moments that are too large, or that the real one lacks, and can choose the wrong order.", "r²SCAN's large moments on Mn made several metals' volumes over 5% too large in our tests."], "caution": "The crystal's structure or ground state is in some doubt; see the notes after the results.", "structure": {"cell": {"a": 6.078}, "sites": [["Mn", "8c", 0.25, 0.25, 0.25], ["Nb", "4a", 0, 0, 0], ["Si", "4b", 0.5, 0.5, 0.5]], "relaxed_in": "r²SCAN", "starting_structure": "a calculated one from the Open Quantum Materials Database"}, "values": {"unscreened_plasma_energy_of_free_electrons_eV": 3.4, "lowest_plasmon_eV": 19.31, "interband_onset_eV": null, "reflectance_percent": {"450 nm": 53, "550 nm": 49, "633 nm": 46, "650 nm": 46}, "permittivity_at_633_nm": {"ε1": 11, "ε2": 17}, "dip_in_reflectance": {"wavelength_nm": 630, "reflectance_percent": 46}, "interband_ε2": {"0.5 eV": 47, "0.75 eV": 35, "1 eV": 30, "1.25 eV": 25, "1.5 eV": 21, "2 eV": 17, "3 eV": 19, "5 eV": 15}, "colour_CIELAB": {"L*": 75, "a*": -2, "b*": -4, "C*": 4}, "sunlight_absorbed_by_an_opaque_piece_percent": 48, "daylight_through_a_10_nm_film_percent": 21, "absorption_of_a_small_sphere_in_water_um2_per_um3": {"400 to 700 nm": 9.7, "700 to 1350 nm": 5.2}, "mean_interband_ε2_from_800_to_2500_nm": 31}, "ground_state": {"method": "r²SCAN", "program": "dft", "energy_above_hull_meV_per_atom": 232, "magnetic_order": "ferrimagnetic", "kind_of_order_is_decided_in_this_method": false}, "notes_on_the_results": {"notes": ["The mean ε₁ first rises through zero at 0.73 eV, but with an ε₂ of 39 that is too damped to count as a plasmon. The lowest zero that is sharp, or has little loss, is the plasmon at 19.31 eV.", "Up to 8 eV, the mean ε₂ of the transitions between bands has local peaks of 48 at 0.5 eV and 24 at 2.5 eV. It is already over 1 at 0.3 eV, the lowest energy that is looked at, so no onset is given. A clear window, in which it stays under 1 just above the plasmon, is looked for only where the plasmon lies under 5 eV.", "The absorption of a small sphere of it in water has no strong, clear peak between 0.5 and 5 eV, but rises to 36 μm² per μm³ by 5 eV. The sphere's plasmon needs ε₁ near −3.5 and a small ε₂.", "The remaining notes are on the crystal's structure and ground state.", "The search of magnetic orders also led to another form, with space group Fm-3m and 12.41 Å³ per atom, which is 10 meV per atom lower, and which the energy above the hull doesn't count."]}, "run_times": {"this_property": ["r²SCAN single point with independent-particle optics (4 atoms, 16×16×16 k-mesh, 61 bands, k·p interpolation between the k-points, spin-polarised): 43 s on 4 vCPUs (Intel Xeon)."]}}